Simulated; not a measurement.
{"formula": "MgZnSe2", "space_group": "Pmc2_1", "property": "surface energy and band edges", "of": {"face": "(1 1 0)", "termination": "MgZnSe2, with MgZnSe2 at 1.18 Å beneath it as cut"}, "method": {"name": "r²SCAN+rVV10 on a slab, with HSE06 for the band edges that are marked so", "program": "dft", "known_error": "In our tests on ten faces, ionisation energies were on average 0.4 eV off in HSE06 and 0.8 in r²SCAN, and up to 1.1 and 1.7 too low (MgO), and seven faces' affinities 0.3 and 0.4 eV off on average, and up to 0.9 and 1.2; the surface energy is untested."}, "notes": ["The band edges are the crystal's own, and leave out the face's states in the gap.", "The cut breaks 3.6 Mg–Se (2.55 Å) and 3.6 Zn–Se (2.47 Å) bonds per nm², for the two new faces together.", "The slab is bare and stoichiometric. A learned potential (PET-OMat) chose its cut and starting positions, from which r²SCAN+rVV10 relaxed it, with its middle held. A reconstruction may have been missed.", "The remaining notes are on the crystal's structure and ground state.", "The gap in r²SCAN+rVV10 is typically 20 to 30% too narrow, by our tests."], "values": {"surface_energy_J_per_m2": 0.53, "ionisation_energy_eV": 6.27, "electron_affinity_eV": 3.78, "ionisation_energy_hse06_eV": 6.59, "electron_affinity_hse06_eV": 3.59, "gap_at_face_eV": 2.37, "filled_surface_states_above_valence_top_eV": 0.13, "tensile_surface_stress_averaged_over_directions_N_per_m": 0.1, "outer_atoms_move_out_from_slab_middle_A": {"Se": 0.17, "Zn": -0.62, "Mg": -0.45}}, "structure": {"cell": {"a": 4.081, "b": 7.11, "c": 6.685}, "sites": [["Mg", "2a", 0, 0.1706, 0], ["Zn", "2b", 0.5, 0.3363, 0.4994], ["Se", "2a", 0, 0.1738, 0.3841], ["Se", "2b", 0.5, 0.3436, 0.8662]], "relaxed_in": "r²SCAN+rVV10", "starting_structure": "a calculated one from the Alexandria database", "slab": {"atoms": 40, "thickness_A": 17.7, "surface_cell": {"a": 6.68, "b": 8.2, "gamma": 90.0}}}, "ground_state": {"method": "r²SCAN+rVV10", "program": "dft", "energy_above_hull_meV_per_atom": 27, "magnetic_order": "none"}, "run_times": {"this_property": ["The learned potential PET-OMat, first guess at the structure, which DFT may not use (8 atoms): 8 s on 4 vCPUs (AMD EPYC).", "The learned potential PET-OMat, screening and relaxations of candidate slabs, 3 runs (at most 128 atoms): from 33 s (1 face) to 2.7 min (13 faces) on 16 vCPUs, summing to 3.9 min.", "r²SCAN+rVV10 relaxation in a fixed cell, 6 runs (cell with vacuum): from 11 s (16 atoms, 12 k-points, 4 steps) to 40 s (40 atoms, 6 k-points, 5 steps) on 16 vCPUs, summing to 2.2 min.", "r²SCAN+rVV10 single point, 10 runs: from 6 s (8 atoms, 54 k-points) to 72 s (24 atoms, 9 k-points, cell with vacuum) on 4 vCPUs, summing to 4.1 min.", "r²SCAN+rVV10 single point, 3 runs (40 atoms, 9 k-points, cell with vacuum): 13 to 33 s each on 16 vCPUs, summing to 68 s.", "r²SCAN+rVV10 single point with band energies, 3 runs (cell with vacuum): from 32 s (40 atoms, 9 k-points, bands at 16 k-points) to 43 s (24 atoms, 15 k-points, bands at 26 k-points) on 16 vCPUs, summing to 1.8 min.", "r²SCAN+rVV10 single point with band energies, 2 runs (8 atoms, bands at 1 k-point): 5 s (54 k-points) and 6 s (45 k-points) on 4 vCPUs (AMD EPYC).", "HSE06 single point, 4 runs: from 9 s (8 atoms, 54 k-points) to 49 s (24 atoms, 4 k-points, cell with vacuum) on 16 vCPUs, summing to 93 s.", "Together these used 3.1 vCPU-hours.", "These runs were for 3 cuts of its faces together."]}}